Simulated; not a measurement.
{"formula": "RbAl(NH2)4", "space_group": "P4/n", "property": "spin–orbit splittings at the band edges", "method": {"name": "r²SCAN with spin–orbit coupling", "program": "dft", "known_error": "In our tests on 11 semiconductors with no atom heavier than tellurium, r²SCAN's split-off energies were typically 5% under the measured ones (in Carrier and Wei, arXiv:cond-mat/0403409), while its gaps are usually too narrow, and its spin splittings have had only one test against measurement (Sakano et al., arXiv:1205.3005)."}, "notes": ["The bands, and so the gap, were made self-consistent with spin–orbit coupling, with no atom moved.", "The crystal has an inversion, which with time reversal keeps every level twofold, so no band's spins are split.", "The remaining notes are on the crystal's structure and ground state.", "A crystal with this formula and space group has been made, but this one began from another, predicted structure, and needn't have the same arrangement of atoms.", "The gap in r²SCAN+rVV10 is typically 20 to 30% too narrow, by our tests."], "caution": "The crystal's structure or ground state is in some doubt; see the notes after the results.", "structure": {"origin_choice": 2, "cell": {"a": 7.239, "c": 4.94}, "sites": [["Rb", "2c", 0.25, 0.25, 0.3114], ["Al", "2a", 0.25, 0.75, 0], ["N", "8g", 0.0739, 0.6592, 0.2386], ["H", "8g", 0.0405, 0.4149, 0.8109], ["H", "8g", 0.1173, 0.8854, 0.5744]], "relaxed_in": "r²SCAN+rVV10", "starting_structure": "a calculated one from the Materials Project"}, "values": {"r²SCAN_gap_without_the_coupling_eV": 3.91, "r²SCAN_gap_with_the_coupling_eV": 3.91, "valence_top_at": "Γ", "conduction_bottom_at": "Γ", "valence_spin_splitting_meV": 0, "valence_spin_splitting_coefficient_α_eV_Å": 0, "conduction_spin_splitting_meV": 0, "conduction_spin_splitting_coefficient_α_eV_Å": 0}, "ground_state": {"method": "r²SCAN+rVV10", "program": "dft", "energy_above_hull_meV_per_atom": 0, "magnetic_order": "none"}, "notes_on_the_results": {"notes": ["Without the coupling, neither edge is a threefold level that lies clear of the other bands, so no split-off energy is given.", "The remaining notes are on the crystal's structure and ground state.", "The crystal's relaxation moved far from the starting structure.", "The crystal's strongest bonds, judged by their lengths, formed layers before its relaxation, and now form a three-dimensional network."]}, "run_times": {"this_property": ["r²SCAN single point (28 atoms, 48 k-points): 8 s on 4 vCPUs (Intel Xeon).", "r²SCAN single point (28 atoms, 144 k-points): 6 s on 16 vCPUs (Intel Xeon).", "r²SCAN single point with band energies (28 atoms, 48 k-points, bands at 36 k-points): 7 s on 16 vCPUs (Intel Xeon).", "r²SCAN single point with band energies (28 atoms, 48 k-points, bands at 3 k-points): 7 s on 4 vCPUs (Intel Xeon).", "r²SCAN+SOC single point with band energies (28 atoms, 48 k-points, with a search for the band edges over many further k-points): 10 s on 16 vCPUs (Intel Xeon).", "Together these used 7.1 vCPU-minutes."]}}